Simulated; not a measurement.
{"formula": "Ca6Mg23", "space_group": "Fm-3m", "property": "orbital make-up of the electronic states", "method": {"name": "r²SCAN, with Löwdin's projections of the states", "program": "our DFT code", "known_error": "In our tests on 61 crystals, our DFT code and VASP agreed within 0.05 eV on a centre and 1 point on a share nine times in ten, but another choice of orbitals often changes a share by 10 to 60% of itself, and typically moves a centre by 0.1 eV, or by 0.3 for an early metal's d and 0.7 for a metal's p."}, "notes": ["Our DFT code projects the states on free atoms' orbitals, made orthogonal by Löwdin's method, and our own script averages over energy, so counts and shares are approximate.", "Densities of states are of both spins, and are converged to about 5%, except beside narrow peaks and in dips. Those at the Fermi level are averaged over about 0.1 eV, so beside a steep edge they take in its tail.", "The empty d shell of Ca is projected on for the shares, and not for the counts.", "The d shell of Ca is wide enough to take in part of the neighbours' states, so its weight at the Fermi level can be too high."], "caution": "Some of these results are doubtful; see the notes after them.", "values": {"states_at_the_fermi_level_per_eV_per_atom": 0.56, "mean_states_per_eV_per_atom_in_ranges_from_the_fermi_level": {"−1.5 to 0 eV": 0.49, "−0.3 to 0 eV": 0.49, "0 to 0.3 eV": 0.52, "0 to 1.5 eV": 0.55}, "shares_at_the_fermi_level_percent": {"Ca 3d": 33, "the rest": 67}, "states_at_the_fermi_level_per_eV_per_atom_of_its_element": {"Ca 3d": 0.89}}, "structure": {"cell": {"a": 14.551}, "sites": [["Ca", "24e", 0.2968, 0, 0], ["Mg", "4a", 0, 0, 0], ["Mg", "24d", 0, 0.25, 0.25], ["Mg", "32f", 0.1209, 0.1209, 0.1209], ["Mg", "32f", 0.3277, 0.3277, 0.3277]], "relaxed_in": "r²SCAN", "starting_structure": "a calculated one from the Alexandria database"}, "ground_state": {"method": "r²SCAN", "program": "our DFT code", "energy_above_hull_meV_per_atom": 6, "magnetic_order": "none"}, "notes_on_the_results": {"notes": ["This analysis names no shell of its elements.", "Within 1.5 eV of the Fermi level the density of states, per eV and atom and averaged over about 0.1 eV, is highest (0.81) at +1.35 eV. Within 1.5 eV of the Fermi level it is lowest (0.43) at +0.55 eV.", "The rest of the states lies in shells that aren't named, such as most elements' outer s, or in no orbital, as between the atoms. At the Fermi level it is so large that the named shells are a poor description. Most metals' empty p shells aren't projected on, so their neighbours' counts and shares take in part of that weight."]}, "run_times": {"this_property": ["Our DFT code, r²SCAN single point with density of states (29 atoms, 5×5×5 k-mesh, 8×8×8 k-mesh for the density of states): 28 s on 16 vCPUs (AMD EPYC)."]}}